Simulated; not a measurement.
{"formula": "NdMo6Se8", "space_group": "R-3", "property": "Bader charges", "method": {"name": "r²SCAN, with Bader's analysis of the density", "program": "our DFT code", "known_error": "In our tests on ten compounds of lanthanides with 4f in the core, our DFT code's charge on the lanthanide was 0.03 to 0.08 e higher than VASP's, and no other element's differed by more."}, "notes": ["Sites are numbered by element in the order of the structure's list, and are given only where an element's atoms differ by 0.05 e or more.", "A Bader charge is not an oxidation state: in a salt it's usually smaller, and in an alloy it also counts how the atoms share the space.", "Our own script averages the atoms' charges, and gives any maximum of the density on a bond between two like atoms of a non-metal or metalloid to those atoms.", "Electrons between the atoms, as in an electride, count as an atom's unless the density has a maximum there.", "The remaining notes are on the crystal's structure and ground state.", "Nd is calculated as trivalent, with its 4f electrons held in the core, so their moment and levels are left out. Its PAW file is pslibrary's, regenerated with an added f projector that was set by agreement with VASP."], "values": {"mean_charges_e": {"Nd": 1.92, "Mo": 0.82, "Se": -0.86}, "charges_of_unlike_sites_e": {"Se1": -0.8, "Se2": -0.87}, "mean_basin_volumes_Å3": {"Nd": 20.4, "Mo": 14.2, "Se": 26.2}}, "structure": {"cell": {"a": 9.544, "c": 11.987}, "sites": [["Nd", "3a", 0, 0, 0], ["Mo", "18f", 0.0156, 0.168, 0.4078], ["Se", "6c", 0, 0, 0.2412], ["Se", "18f", 0.0023, 0.6283, 0.7491]], "relaxed_in": "r²SCAN", "starting_structure": "a calculated one from the Materials Project"}, "ground_state": {"method": "r²SCAN", "program": "our DFT code", "energy_above_hull_meV_per_atom": 0, "magnetic_order_without_4f_moments": "none"}, "notes_on_the_results": {"notes": ["The remaining notes are on the crystal's structure and ground state.", "The ground state's Fermi level lies about 0.2 eV below a gap of about 0.9 eV, with 1 hole between them for every 15 atoms."]}, "run_times": {"this_property": ["Our DFT code, r²SCAN single point with Bader charges (15 atoms, 320 k-points): 27 s on 16 vCPUs (AMD EPYC)."]}}